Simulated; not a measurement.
{"formula": "Ba3Ho2P4S16", "space_group": "Pbcn", "property": "the band gap in LAK, TASK, mTASK or HLE17, semilocal stand-ins for a hybrid", "method": {"name": "a meta-GGA made for gaps, starting from the crystal as relaxed in r²SCAN", "program": "VASP 6.6.1", "settings": {"functional": "LAK"}, "run_in": "LAK", "in_general": "Each meta-GGA is self-consistent on the ground state's structure and magnetic order, without spin–orbit coupling. Against measured gaps, our mean signed errors for s–p semiconductors and for insulators over 4.5 eV were: TASK +0.1 and −0.5 eV, mTASK +0.4 and +0.5, LAK −0.2 and −2.4, HLE17 −0.3 and −1.7, and r²SCAN −0.6 and −2.5. All were low for oxides with empty d shells, and TASK averaged −0.7 in oxides and fluorides. VASP gives the levels, and our own scripts find the band edges. Any check in GPAW calls Libxc through a wrapper of our own for LAK and HLE17, and makes some of its PAW files afresh.", "caveats": ["Our PAW files hold the 4f electrons of Ho in the core, as those of a trivalent ion, so its 4f moments and levels are left out unless a method treats that shell by name."]}, "structure": {"cell": {"a": 19.261, "b": 10.336, "c": 12.676}, "sites": [["Ba", "4c", 0, 0.1171, 0.25], ["Ba", "8d", 0.227, 0.2104, 0.6085], ["Ho", "8d", 0.0732, 0.3721, 0.8874], ["P", "8d", 0.1023, 0.4952, 0.1399], ["P", "8d", 0.131, 0.0638, 0.9514], ["S", "8d", 0.0163, 0.388, 0.0988], ["S", "8d", 0.0321, 0.1209, 0.915], ["S", "8d", 0.0683, 0.3207, 0.6701], ["S", "8d", 0.1471, 0.0705, 0.1123], ["S", "8d", 0.15, 0.1142, 0.3939], ["S", "8d", 0.1515, 0.434, 0.2697], ["S", "8d", 0.1669, 0.4951, 0.514], ["S", "8d", 0.1912, 0.2097, 0.8857]], "relaxed_in": "r²SCAN", "starting_structure": "a measured one from the Crystallography Open Database"}, "values": {"band_gap_in_LAK_in_eV": 2.96, "excess_of_the_least_direct_gap_over_the_band_gap_in_LAK_in_eV": 0.01}, "notes_on_the_results": {"notes": ["Band gap in LAK, by VASP, on the structure that r²SCAN gave: 2.96 eV, indirect, from Γ to a point near k = (0.04, 0.21, 0.22). At their nearest, the two edges' k-points lie 0.17 Å⁻¹ apart. The least direct gap is 2.97 eV, at a point near k = (0, 0, 0.17). Here k is in the reciprocal axes of the conventional cell.", "Band gap in r²SCAN itself, by our DFT code in the ground state: 2.74 eV, indirect, from Γ to a point near k = (0.02, 0.27, 0.26)."]}, "run_times": {"this_calculation": ["VASP, LAK ground state and band-edge search (100 atoms, 4 k-points): 5.4 h on 60 vCPUs (Intel Xeon)."]}}